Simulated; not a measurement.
{"material": "Fm-3m Ni(100) on Pm-3n W(100)", "family": "joints between two conductors", "design": {"substrate": "W Pm-3n", "film": "Ni", "fit": 1}, "method": "One abrupt interface between two stoichiometric slabs in vacuum, at 0 K, with the film strained to the substrate. Indices are on the axes of each space group's standard setting. Each crystal was relaxed beforehand in r²SCAN+rVV10 in VASP. The learned potential PET-MAD ranked its faces and endings, and with D3 chose the arrangement, and but for magnetic metals and some other magnets set the film's thinning and inner displacements and each slab's far face, which DFT holds as they are. r²SCAN+rVV10 in our DFT code (PAW, 480 eV, dipole correction) relaxed up to 6 Å on each side of the interface, and the same atoms of each slab alone, for up to three pairs of endings. The values are those of the pair with the highest work of separation less the cost of its two cuts, which is the potential's less what the bare slabs gain in DFT.", "check_against_measurements": {"summary": "The works were compared with published values for 30 pairs. The 6 pairs of solid elements, whose values rest on estimated surface energies, were 0.27 J/m² off (root mean square), but the 24 of a metal on a carbide, nitride or boride, mostly measured as liquid drops and then raised by 28% (the median by which the solid metals' calculated surface energies exceed their liquids' measured surface tensions), were 1.3 J/m² too high on average, and their differences hardly beat predicting none (1.15 against 1.26 J/m²). The work functions of 41 faces, nearly all of elements, were 0.31 eV off, and 0.11 eV too low on average. Works between other compounds, and the distance, are unchecked. About a fifth of the library was added after this comparison: most of its magnets, ordered alloys and semimetals, every crystal of over 24 atoms, and those with Pr, Nd or a noble gas.", "properties": {"work of separation": {"bar": "missed, with an error in a change of 1.18 J/m², against a bar of 0.45 and 1.44 for predicting no change", "least_change_taken_as_resolved": "1.45 J/m²"}, "contact potential": {"bar": "missed, with an error in a change of 0.41 eV, against a bar of 0.30 and 0.82 for predicting no change", "least_change_taken_as_resolved": "0.45 eV"}}}, "warnings": ["Nothing tests how far the two crystals would react in time, or whether this interface could be grown. Other faces, endings or oxygen contents can give very different values."], "substrate": {"formula": "W", "space_group": "Pm-3n", "lattice_lengths_A": [5.037, 5.037, 5.037], "face": "(100)", "cells_in_the_ending": 1, "outer_planes_before_relaxing": "W₃, W at 1.3 Å, W₃ at 2.5 Å", "bare_work_function_eV": 5.13}, "film": {"formula": "Ni", "space_group": "Fm-3m", "lattice_lengths_A": [3.469, 3.469, 3.469], "face": "(100)", "cells_in_the_ending": 1, "outer_planes_before_relaxing": "Ni, Ni at 1.7 Å", "note": "The lattice lengths are the unstrained crystal's, and the bare levels the strained film's.", "bare_work_function_eV": 4.98}, "fit": "4 cells of Ni(100) on 1 of W(100), with [01-1] along [010], in 25.4 Å² and 48 atoms; the film is strained by +2.7% and +2.7% in the plane and −2.9% along its normal", "values": {"work_of_separation_J_per_m2": 6.09, "shortest_distance_across_A": 2.38, "contact_potential_eV": -0.14}, "standard_errors": {}, "definitions": {"work_of_separation_J_per_m2": "The energy to part the interface into two relaxed slabs, with the film still strained.", "shortest_distance_across_A": "The shortest distance between an atom of the substrate and one of the film.", "contact_potential_eV": "The film's work function less the substrate's, on the bare faces that join."}, "search": ["the learned potential PET-MAD, with D3's dispersion, relaxed 32 placings of 2 pairs of endings, and has a work of separation of 6.38 J/m² for this one", "W ends, before relaxing and in one cell of its face, in W₃, W at 1.3 Å, W₃ at 2.5 Å", "in the search, ferromagnetic Ni kept its bulk's structure throughout"], "other_endings": ["in the same DFT with W ending in W, W₃ at 1.3 Å, W at 2.5 Å, which ranks 1.00 J/m² behind: contact potential +0.58 eV and work of separation 5.08 J/m², with a bare work function of 4.40 eV for W and Ni–W nearest across (its joined cell's furthest atom, of W, moved 0.22 Å)"], "bonding": "shortest distance across 2.38 Å (Ni–W, the film's atom first); contacts within 1.17 times their covalent radii and 0.7 Å of both atoms' shortest: Ni–W 47.3 per nm² at 2.38–3.03 Å", "structure": {"cell_A": [[5.037, 0.0, 0.0], [0.0, 5.037, 0.0], [0.0, 0.0, 38.4]], "symbols": "W W W W W W W W W W W W W W W W W W W W Ni Ni Ni Ni Ni Ni Ni Ni Ni Ni Ni Ni Ni Ni Ni Ni Ni Ni Ni Ni Ni Ni Ni Ni Ni Ni Ni Ni", "substrate_atoms": 20, "positions_from_the_learned_potential_A": [[5.03, 2.52, 7.64], [0.0, 5.04, 8.6], [2.52, 1.25, 8.84], [2.52, 3.79, 8.84], [5.04, 2.52, 10.01], [2.52, 2.52, 11.29], [1.25, 5.04, 11.26], [3.79, 5.04, 11.26], [0.0, 2.52, 12.55], [0.0, 0.0, 13.79], [2.52, 1.26, 13.79], [2.52, 3.78, 13.79], [0.0, 2.52, 15.11], [2.52, 2.52, 16.29], [1.26, 0.0, 16.27], [3.78, 5.03, 16.27], [0.0, 2.52, 17.75], [0.0, 0.0, 18.71], [2.52, 1.27, 18.71], [2.52, 3.77, 18.71], [3.78, 2.52, 30.76], [0.0, 1.26, 29.08], [3.78, 2.52, 27.4], [0.0, 1.26, 25.71], [3.78, 2.52, 24.03], [0.0, 1.26, 22.35], [3.78, 2.52, 20.66], [1.26, 2.52, 30.76], [2.52, 1.26, 29.08], [1.26, 2.52, 27.4], [2.52, 1.26, 25.71], [1.26, 2.52, 24.03], [2.52, 1.26, 22.35], [1.26, 2.52, 20.66], [3.78, 0.0, 30.76], [0.0, 3.78, 29.08], [3.78, 0.0, 27.4], [0.0, 3.78, 25.71], [3.78, 0.0, 24.03], [0.0, 3.78, 22.35], [3.78, 0.0, 20.66], [1.26, 0.0, 30.76], [2.52, 3.78, 29.08], [1.26, 0.0, 27.4], [2.52, 3.78, 25.71], [1.26, 0.0, 24.03], [2.52, 3.78, 22.35], [1.26, 0.0, 20.66]], "relaxed_positions_A": [[5.03, 2.52, 7.64], [0.0, 5.04, 8.6], [2.52, 1.25, 8.84], [2.52, 3.79, 8.84], [5.04, 2.52, 10.01], [2.52, 2.52, 11.29], [1.25, 5.04, 11.26], [3.79, 5.04, 11.26], [0.0, 2.52, 12.55], [0.0, 0.0, 13.79], [2.52, 1.26, 13.79], [2.52, 3.78, 13.79], [0.0, 2.52, 15.13], [2.52, 2.52, 16.29], [1.25, 0.0, 16.29], [3.78, 5.04, 16.29], [0.0, 2.52, 17.75], [0.0, 0.0, 18.79], [2.52, 1.26, 18.71], [2.52, 3.78, 18.71], [3.78, 2.52, 30.75], [0.0, 1.26, 29.07], [3.78, 2.52, 27.38], [0.0, 1.26, 25.7], [3.78, 2.52, 24.04], [0.0, 1.29, 22.36], [3.83, 2.52, 20.53], [1.26, 2.52, 30.75], [2.52, 1.26, 29.07], [1.26, 2.52, 27.38], [2.52, 1.26, 25.7], [1.26, 2.52, 24.04], [2.52, 1.32, 22.35], [1.21, 2.52, 20.53], [3.78, 0.0, 30.75], [0.0, 3.78, 29.07], [3.78, 0.0, 27.38], [0.0, 3.78, 25.7], [3.77, 0.0, 24.0], [0.0, 3.75, 22.36], [3.74, 0.0, 20.78], [1.26, 0.0, 30.75], [2.52, 3.78, 29.07], [1.26, 0.0, 27.38], [2.52, 3.78, 25.7], [1.27, 0.0, 24.0], [2.52, 3.72, 22.35], [1.3, 0.0, 20.78]], "largest_force_eV_per_A": 0.056}, "run_times": ["structure search with the learned potential PET-MAD and D3 (48 atoms): 107 s on 16 vCPUs (AMD EPYC).", "r²SCAN+rVV10 relaxation of a slab in our DFT code, 5 runs (20 to 48 atoms): 30 to 720 s each on 16 vCPUs (AMD EPYC, Intel Xeon).", "r²SCAN+rVV10 single point of a slab in our DFT code, 5 runs (20 to 48 atoms): 15 to 283 s each on 16 vCPUs (AMD EPYC, Intel Xeon)."]}